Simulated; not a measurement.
{"material": "amorphous SiO₂/largely crystalline HfO₂ with an oxide layer of 50% Be and 50% Zr", "family": "dipole layers between amorphous silica and largely crystalline hafnia", "design": {"dopant": "Zr", "codopant": "Be", "share": 50}, "added_cations_1e14_per_cm2": {"Be": 3.63, "Zr": 3.63}, "method": "Learned potentials made this structure. NEP89 quenched the two films, and PET-MAD relaxed them, and then, with every mass set to 25 u, melted the middle of the stack at 5000 K, held it at 3200 K for 4.5 ps, cooled it to 1400 K in 9 ps and then to 100 K, and relaxed it. r²SCAN at 500 eV (PAW, Γ point, dipole correction) then relaxed it for up to 12 steps, towards 0.12 eV/Å. Atoms tagged 0 stayed where the potentials put them, and those tagged 2 moved as one body. The undoped stacks' and crystalline oxides' values were calculated beforehand in the DFT code, with the same PAW files. A threshold shift is the vacuum step of a blank, which is the same stack with a layer of HfO₂, less this stack's.", "check_against_measurements": "This method missed its check: for six elements, differences between mean shifts were 0.32 V off, where 0.25 was allowed and predicting no change gives 0.44. That supports a large change's direction, and not its size. The other quantities are unchecked. No measured shift was compared for Be. No measured shift was compared for Zr.", "limits": "There is no silicon channel, gate metal or fixed charge, and the layer was put at the interface by hand. The potentials have no explicit long-range electrostatics. PET-MAD's energies favour large dipoles more than r²SCAN's do, so it probably exaggerates differences between layers. The slab's free faces can set its gap. The melt's height is fixed by an assumed volume for each oxide, which the added thickness mostly repeats.", "note": "This is one small glass. Its step scatters from glass to glass by 0.6 to 1.2 V, depending on the layer, so only the mean of many is a prediction. A state's shares are as the DFT code divides it among the atoms, and another division would give other shares.", "zero_of_the_shifts": "The blank only adds HfO₂ to HfO₂, which should shift nothing, yet its vacuum step lies 0.26 ± 0.05 V from that of the stack with no layer, for an unknown cause. So the zero of these shifts is unsure by about that much, and those from the blank were mostly more negative than the measured ones.", "threshold_shift_of_all_cells_V": {"mean": 0.034, "standard_error": 0.067, "cells": 128, "mean_from_the_stack_with_no_layer": 0.299}, "r2SCAN": {"vacuum_step_hafnia_less_silica_eV": -2.374, "slab_gap_eV": 3.439, "highest_filled_state_shares": {"Si": 0.04, "O": 0.94, "Hf": 0.0, "Be": 0.01, "Zr": 0.0}, "lowest_empty_state_shares": {"Si": 0.02, "O": 0.33, "Hf": 0.03, "Be": 0.02, "Zr": 0.61}, "threshold_shift_V": 0.441, "largest_force_left_eV_per_angstrom": 0.087, "dopants": {"Be": {"effective_coordination_number": 3.26, "oxygen_bond_angstrom": 1.563, "share_of_its_oxygens_on_Si": 0.54, "share_of_its_oxygens_on_Hf": 0.31}, "Zr": {"effective_coordination_number": 4.79, "oxygen_bond_angstrom": 2.054, "share_of_its_oxygens_on_Si": 0.35, "share_of_its_oxygens_on_Hf": 0.59}}, "Si_O_Si_bridges": 42, "oxygens_on_one_Si": 12, "O_O_bonds": 0}, "structure_from_the_learned_potentials": {"cell_angstrom": [10.5, 10.5, 28.0], "elements": "Si O O O O Si Si O O O Si O Si O O Si Si O Si Si O O O O O O O Si O O Si O O O O O O O Si O Si Si O O Si O Si O O O O Si O O O O Si O O O Si O O Si O O Si O O Si Si Si O Hf Hf O O O O O O O O Hf O Hf O O O O O Hf O Hf O Hf O O O O O Hf Hf O O Hf Hf O O O O O Hf Hf O O O O Hf Hf O O O O Hf Hf O O O O Hf Hf O O Hf Hf O Hf Hf O O O Hf O Be Be O Be Zr O O O O O O O O Zr O Zr Be O Zr O", "tags": "00000101101101110010101010110010110000110110010101101101111000011010010022122212111111222121212112212111221211122211112212211211122222211221221111111111111111111111", "positions_angstrom": [[2.89, 8.423, 5.614], [7.888, 6.806, 5.963], [8.286, 2.009, 6.941], [9.665, 8.575, 5.466], [4.387, 8.602, 5.039], [8.059, 3.805, 12.238], [6.776, 9.222, 8.496], [3.209, 4.033, 10.654], [6.944, 7.246, 11.935], [8.072, 8.752, 7.632], [10.105, 10.058, 12.103], [9.003, 7.021, 10.378], [1.938, 3.24, 6.682], [7.04, 0.376, 8.924], [3.353, 8.87, 17.142], [8.238, 5.75, 9.624], [1.843, 8.073, 8.156], [3.144, 2.26, 6.202], [1.434, 1.188, 13.987], [1.388, 6.0, 6.156], [5.702, 2.075, 10.463], [4.971, 0.527, 5.449], [0.888, 9.121, 11.767], [1.742, 9.541, 5.257], [8.222, 4.573, 10.794], [8.966, 5.626, 8.151], [5.166, 4.826, 12.67], [5.934, 4.95, 14.073], [0.643, 9.047, 7.614], [0.4, 2.81, 6.377], [0.472, 1.311, 9.917], [2.182, 4.626, 5.919], [3.506, 9.435, 11.725], [1.42, 2.536, 13.114], [7.006, 9.18, 5.204], [5.868, 2.868, 5.894], [1.496, 6.551, 7.688], [10.315, 5.756, 5.859], [2.185, 9.469, 10.816], [6.221, 8.587, 9.837], [8.16, 8.385, 6.038], [4.114, 10.153, 13.114], [7.124, 2.59, 12.488], [10.125, 0.452, 5.987], [8.85, 5.644, 6.527], [1.824, 0.399, 10.075], [0.329, 9.528, 6.077], [2.177, 8.281, 9.711], [4.987, 1.571, 7.953], [6.666, 6.138, 9.502], [9.462, 6.876, 12.994], [9.874, 1.693, 6.958], [0.847, 2.846, 10.525], [4.534, 9.08, 14.318], [2.157, 7.042, 5.179], [4.471, 6.856, 10.907], [5.997, 7.165, 10.575], [9.598, 3.416, 12.559], [8.735, 8.829, 15.444], [5.635, 9.435, 7.369], [4.702, 1.822, 6.36], [6.578, 3.609, 8.255], [3.113, 8.473, 7.231], [8.544, 7.565, 11.856], [9.939, 0.757, 11.042], [1.97, 3.516, 8.266], [0.62, 3.514, 12.081], [10.328, 1.296, 8.443], [8.047, 4.34, 6.063], [6.176, 1.84, 8.998], [7.188, 3.207, 6.785], [5.518, 9.542, 5.756], [3.45, 2.131, 21.133], [10.449, 0.66, 22.526], [10.403, 9.674, 15.584], [6.945, 2.13, 21.138], [5.195, 4.618, 22.903], [5.2, 7.059, 22.954], [5.109, 8.866, 19.329], [5.201, 9.867, 22.899], [8.802, 3.543, 19.325], [1.033, 8.005, 15.069], [8.686, 0.842, 19.301], [3.432, 10.144, 18.779], [5.237, 0.687, 12.766], [0.019, 4.813, 18.78], [10.446, 4.658, 20.946], [10.444, 7.382, 21.141], [10.455, 9.909, 20.942], [1.208, 1.179, 15.578], [1.702, 9.864, 22.897], [3.542, 4.835, 15.515], [3.447, 4.659, 20.948], [3.692, 5.057, 18.892], [10.448, 2.133, 21.14], [7.068, 4.913, 18.869], [1.731, 8.781, 19.26], [3.448, 7.379, 21.143], [8.696, 4.618, 22.902], [9.725, 0.508, 17.034], [6.952, 7.378, 21.135], [1.92, 2.35, 17.3], [8.408, 7.643, 17.077], [1.691, 3.494, 19.107], [1.702, 1.806, 22.95], [3.45, 0.66, 22.524], [5.304, 2.228, 17.76], [8.694, 7.062, 22.961], [10.47, 8.57, 17.392], [8.717, 6.048, 18.589], [0.506, 5.828, 17.052], [3.454, 9.904, 20.943], [6.948, 5.912, 22.53], [8.696, 3.248, 21.428], [5.213, 3.515, 19.359], [8.004, 6.135, 15.955], [2.731, 5.841, 13.916], [6.891, 0.945, 17.34], [6.947, 0.662, 22.529], [8.697, 8.498, 21.426], [5.156, 0.832, 19.182], [1.695, 4.614, 22.902], [8.702, 9.871, 22.894], [5.415, 5.995, 18.684], [8.602, 2.094, 17.778], [1.697, 8.495, 21.426], [3.454, 6.369, 16.805], [1.816, 3.84, 15.762], [3.725, 3.709, 17.344], [5.196, 1.811, 22.956], [5.197, 3.25, 21.428], [5.201, 8.496, 21.427], [1.692, 7.056, 22.956], [6.948, 9.908, 20.945], [10.443, 5.91, 22.531], [6.765, 9.962, 18.833], [1.498, 0.75, 18.593], [1.698, 3.248, 21.426], [3.445, 5.91, 22.533], [5.389, 6.299, 14.883], [8.696, 1.811, 22.955], [6.949, 4.656, 20.947], [10.307, 10.096, 18.846], [10.116, 5.015, 14.799], [8.599, 5.431, 14.776], [0.372, 4.484, 16.1], [8.78, 9.172, 12.089], [2.215, 3.532, 9.686], [4.866, 8.012, 15.947], [1.912, 6.099, 19.079], [1.161, 5.04, 12.122], [7.575, 4.827, 13.656], [8.51, 8.772, 19.095], [2.739, 0.363, 13.663], [5.238, 3.831, 15.044], [3.604, 1.185, 17.245], [7.025, 3.479, 17.451], [3.479, 5.426, 11.872], [6.522, 8.509, 17.085], [1.758, 7.453, 17.578], [5.979, 1.732, 11.912], [10.282, 3.356, 17.216], [0.693, 6.388, 13.87], [0.039, 0.215, 13.595]]}, "structure_after_r2SCAN": {"cell_angstrom": [10.5, 10.5, 28.0], "elements": "Si O O O O Si Si O O O Si O Si O O Si Si O Si Si O O O O O O O Si O O Si O O O O O O O Si O Si Si O O Si O Si O O O O Si O O O O Si O O O Si O O Si O O Si O O Si Si Si O Hf Hf O O O O O O O O Hf O Hf O O O O O Hf O Hf O Hf O O O O O Hf Hf O O Hf Hf O O O O O Hf Hf O O O O Hf Hf O O O O Hf Hf O O O O Hf Hf O O Hf Hf O Hf Hf O O O Hf O Be Be O Be Zr O O O O O O O O Zr O Zr Be O Zr O", "tags": "00000101101101110010101010110010110000110110010101101101111000011010010022122212111111222121212112212111221211122211112212211211122222211221221111111111111111111111", "positions_angstrom": [[2.89, 8.423, 5.614], [7.888, 6.806, 5.963], [8.286, 2.009, 6.941], [9.665, 8.575, 5.466], [4.387, 8.602, 5.039], [8.213, 3.697, 12.171], [6.776, 9.222, 8.496], [3.321, 3.828, 10.611], [6.921, 7.265, 11.941], [8.072, 8.752, 7.632], [10.182, 10.016, 12.031], [9.021, 6.98, 10.423], [1.938, 3.24, 6.682], [7.036, 0.371, 8.935], [3.542, 8.929, 16.899], [8.294, 5.703, 9.635], [1.843, 8.073, 8.156], [3.144, 2.26, 6.202], [1.641, 1.229, 13.81], [1.388, 6.0, 6.156], [5.754, 2.12, 10.453], [4.971, 0.527, 5.449], [0.952, 9.023, 11.746], [1.742, 9.541, 5.257], [8.371, 4.467, 10.728], [8.966, 5.626, 8.151], [5.202, 4.641, 12.698], [6.113, 4.79, 14.023], [0.643, 9.047, 7.614], [0.4, 2.81, 6.377], [0.516, 1.264, 9.876], [2.182, 4.626, 5.919], [3.593, 9.366, 11.641], [1.66, 2.584, 12.956], [7.006, 9.18, 5.204], [5.868, 2.868, 5.894], [1.496, 6.551, 7.688], [10.315, 5.756, 5.859], [2.246, 9.41, 10.782], [6.229, 8.541, 9.814], [8.16, 8.385, 6.038], [4.268, 10.079, 12.99], [7.328, 2.439, 12.408], [10.125, 0.452, 5.987], [8.85, 5.644, 6.527], [1.859, 0.339, 10.057], [0.329, 9.528, 6.077], [2.202, 8.215, 9.703], [4.987, 1.571, 7.953], [6.718, 6.061, 9.56], [9.341, 6.79, 13.045], [9.874, 1.693, 6.958], [0.906, 2.784, 10.468], [4.664, 8.974, 14.158], [2.157, 7.042, 5.179], [4.501, 6.77, 10.847], [6.023, 7.129, 10.556], [9.758, 3.35, 12.523], [8.905, 9.008, 15.168], [5.635, 9.435, 7.369], [4.702, 1.822, 6.36], [6.578, 3.609, 8.255], [3.113, 8.473, 7.231], [8.52, 7.548, 11.873], [9.964, 0.668, 10.945], [1.97, 3.516, 8.266], [0.747, 3.52, 11.982], [10.328, 1.296, 8.443], [8.047, 4.34, 6.063], [6.189, 1.853, 8.981], [7.188, 3.207, 6.785], [5.518, 9.542, 5.756], [3.596, 2.308, 20.831], [10.595, 0.838, 22.224], [10.577, 9.802, 15.377], [7.092, 2.307, 20.836], [5.341, 4.795, 22.601], [5.347, 7.236, 22.652], [5.268, 9.024, 19.035], [5.348, 10.044, 22.597], [8.937, 3.702, 19.035], [1.192, 8.094, 14.851], [8.832, 1.011, 19.025], [3.596, 10.286, 18.472], [5.441, 0.55, 12.643], [0.142, 4.954, 18.493], [10.593, 4.836, 20.644], [10.59, 7.559, 20.839], [10.601, 10.087, 20.64], [1.38, 1.25, 15.385], [1.848, 10.042, 22.595], [3.697, 4.85, 15.276], [3.593, 4.836, 20.646], [3.833, 5.218, 18.598], [10.594, 2.31, 20.838], [7.198, 5.052, 18.566], [1.882, 8.934, 18.972], [3.594, 7.557, 20.842], [8.842, 4.795, 22.6], [9.876, 0.642, 16.779], [7.098, 7.555, 20.833], [2.052, 2.473, 17.069], [8.578, 7.77, 16.768], [1.809, 3.643, 18.851], [1.848, 1.983, 22.648], [3.596, 0.837, 22.222], [5.463, 2.389, 17.392], [8.84, 7.24, 22.659], [10.614, 8.685, 17.146], [8.843, 6.192, 18.273], [0.665, 5.938, 16.786], [3.6, 10.082, 20.641], [7.094, 6.089, 22.228], [8.842, 3.425, 21.126], [5.38, 3.682, 19.041], [8.213, 6.335, 15.582], [2.843, 5.902, 13.719], [7.059, 1.088, 17.028], [7.093, 0.84, 22.227], [8.843, 8.675, 21.124], [5.321, 0.993, 18.836], [1.841, 4.792, 22.6], [8.848, 10.048, 22.592], [5.558, 6.154, 18.286], [8.75, 2.238, 17.487], [1.843, 8.673, 21.124], [3.55, 6.415, 16.53], [1.955, 3.912, 15.494], [3.812, 3.822, 17.119], [5.342, 1.988, 22.654], [5.343, 3.427, 21.126], [5.347, 8.673, 21.125], [1.838, 7.234, 22.654], [7.094, 10.085, 20.643], [10.589, 6.088, 22.23], [6.923, 10.12, 18.527], [1.651, 0.885, 18.338], [1.845, 3.425, 21.124], [3.591, 6.087, 22.231], [5.552, 6.16, 14.788], [8.842, 1.988, 22.653], [7.095, 4.833, 20.645], [10.445, 10.24, 18.574], [10.35, 5.162, 14.531], [8.838, 5.762, 14.301], [0.531, 4.594, 15.83], [8.861, 9.13, 12.1], [2.282, 3.416, 9.658], [5.049, 7.959, 15.801], [2.06, 6.254, 18.82], [1.256, 5.056, 11.92], [7.709, 4.74, 13.504], [8.672, 8.938, 18.829], [2.933, 0.37, 13.532], [5.425, 3.69, 15.04], [3.743, 1.31, 16.948], [7.197, 3.633, 17.155], [3.592, 5.276, 11.755], [6.696, 8.618, 16.83], [1.898, 7.578, 17.306], [6.135, 1.654, 11.836], [10.43, 3.482, 16.939], [0.882, 6.53, 13.614], [0.222, 0.286, 13.417]]}, "run_times": ["melt and quench of 2 cells with the learned potential PET-MAD, 64 runs (164 atoms): 2,131 to 5,766 s each on 4 vCPUs (AMD EPYC, Intel Xeon).", "r²SCAN relaxation, 128 runs (164 atoms): 101 to 643 s each on 16 vCPUs (AMD EPYC, Intel Xeon).", "HSE06 single point, 4 runs (164 atoms): 531 to 794 s each on 16 vCPUs (AMD EPYC, Intel Xeon)."]}